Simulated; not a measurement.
{"formula": "NaMo3Se3", "space_group": "P6_3/m", "property": "orbital make-up of the electronic states", "method": {"name": "r²SCAN, with Löwdin's projections of the states", "program": "our DFT code", "known_error": "In our tests on 61 crystals, our DFT code and VASP agreed within 0.05 eV on a centre and 1 point on a share nine times in ten, but another choice of orbitals often changes a share by 10 to 60% of itself, and typically moves a centre by 0.1 eV, or by 0.3 for an early metal's d and 0.7 for a metal's p."}, "notes": ["Our DFT code projects the states on free atoms' orbitals, made orthogonal by Löwdin's method, and our own script averages over energy, so counts and shares are approximate.", "A shell's centre is the mean energy of the middle 80% of its filled states, over all its element's atoms, and its marks are the means around their 10% and 90% points. Its count includes its share of the bonds, so a formally empty shell has one too.", "Energies are from the Fermi level, and states are counted down to −17 eV. A shell may have gaps between its marks, so its centre is a mean and needn't be a level. Weight in a distant band can pull a mark far out, and the centre too.", "Densities of states are of both spins, and are converged to about 5%, except beside narrow peaks and in dips. Those at the Fermi level are averaged over about 0.1 eV, so beside a steep edge they take in its tail.", "The rest of the states lies in shells that aren't named, such as most elements' outer s, or in no orbital, as between the atoms. Most metals' empty p shells aren't projected on, so their neighbours' counts and shares take in part of that weight.", "These states are calculated without spin–orbit coupling, which would split Se 4p."], "caution": "The crystal's structure or ground state is in some doubt; see the notes after the results.", "structure": {"cell": {"a": 8.782, "c": 4.48}, "sites": [["Na", "2c", "1/3", "2/3", 0.25], ["Mo", "6h", 0.0452, 0.1913, 0.25], ["Se", "6h", 0.382, 0.2923, 0.25]], "relaxed_in": "r²SCAN", "starting_structure": "a calculated one from the Materials Project"}, "values": {"filled_shells": {"Mo 4d": {"electrons_per_atom": 5.2, "centre_eV": -3.32, "lower_mark_eV": -6.2, "upper_mark_eV": -1.6}, "Se 4p": {"electrons_per_atom": 4.6, "centre_eV": -4.12, "lower_mark_eV": -6.0, "upper_mark_eV": -1.9}}, "states_at_the_fermi_level_per_eV_per_atom": 0.011, "mean_states_per_eV_per_atom_in_ranges_from_the_fermi_level": {"−1.5 to 0 eV": 0.14, "−0.3 to 0 eV": 0.035, "0 to 0.3 eV": 0.15, "0 to 1.5 eV": 0.61}, "shares_at_the_fermi_level_percent": {"Mo 4d": 80, "Se 4p": 16, "the rest": 4}, "states_at_the_fermi_level_per_eV_per_atom_of_its_element": {"Mo 4d": 0.021, "Se 4p": 0.004}}, "ground_state": {"method": "r²SCAN", "program": "our DFT code", "energy_above_hull_meV_per_atom": 0, "magnetic_order": "none"}, "notes_on_the_results": {"notes": ["Within 1.5 eV of the Fermi level the density of states, per eV and atom and averaged over about 0.1 eV, is highest (1.21) at +1.10 eV. It stays above half of that from +0.68 to +1.33 eV. Unaveraged, it is under 0.002, as in a gap or a very light band, from about −0.23 to +0.23 eV.", "The remaining notes are on the crystal's structure and ground state.", "The ground state's bands, in r²SCAN, touch or overlap only slightly, and that functional can close a real gap."]}, "run_times": {"this_property": ["Our DFT code, r²SCAN single point with density of states (14 atoms, 112 k-points, 1,215-point k-mesh for the density of states): 19 s on 16 vCPUs (AMD EPYC)."]}}